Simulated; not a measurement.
{"formula": "Bi3AsSe3", "space_group": "P2_1/m", "property": "surface energy and band edges", "of": {"face": "(1 0 -1)", "termination": "half a plane of Bi, with Se at 1.45 Å, half a plane of As at 1.53 Å, half a plane of Bi at 3.14 Å and Bi at 3.43 Å beneath it as cut"}, "method": {"name": "r²SCAN+rVV10 on a slab, with HSE06 for the band edges that are marked so", "program": "dft", "known_error": "In our tests on ten faces, ionisation energies were on average 0.4 eV off in HSE06 and 0.8 in r²SCAN, and up to 1.1 and 1.7 too low (MgO), and seven faces' affinities 0.3 and 0.4 eV off on average, and up to 0.9 and 1.2; the surface energy is untested."}, "notes": ["The cut isn't flat, but goes round some atoms.", "The cut breaks 10.2 Bi–Se (3.12 to 3.18 Å) and 3.4 Bi–As (3.16 Å) bonds per nm², for the two new faces together.", "The slab is bare and stoichiometric. A learned potential (PET-OMat) chose its cut and starting positions, from which r²SCAN+rVV10 relaxed it, with its middle held. A reconstruction may have been missed.", "The remaining notes are on the crystal's structure and ground state.", "Without spin–orbit coupling, the gap in r²SCAN+rVV10 of a compound of Pb, Bi or Po can be far wider than the real one, as it is in PbTe and Bi₂Te₃.", "With spin–orbit coupling a gap in r²SCAN+rVV10 is usually too narrow, so it needn't be nearer the real one than the gap without."], "caution": "Some of these results are doubtful; see the notes after them.", "structure": {"cell": {"a": 8.431, "b": 4.177, "c": 11.841, "beta": 93.71}, "sites": [["Bi", "2e", 0.1283, 0.25, 0.3645], ["Bi", "2e", 0.1584, 0.25, 0.881], ["Bi", "2e", 0.6295, 0.25, 0.3508], ["As", "2e", 0.1361, 0.25, 0.6317], ["Se", "2e", 0.0947, 0.25, 0.1315], ["Se", "2e", 0.6019, 0.25, 0.1188], ["Se", "2e", 0.6404, 0.25, 0.6198]], "relaxed_in": "r²SCAN+rVV10", "starting_structure": "a calculated one from the Alexandria database", "slab": {"atoms": 42, "thickness_A": 21.2, "surface_cell": {"a": 4.18, "b": 14.08, "gamma": 90.0}}}, "values": {"surface_energy_J_per_m2": 0.39, "ionisation_energy_eV": 4.33, "electron_affinity_eV": 3.76, "ionisation_energy_hse06_eV": 4.39, "electron_affinity_hse06_eV": 3.71, "gap_at_face_eV": 0.57, "tensile_surface_stress_averaged_over_directions_N_per_m": 0.5, "outer_atoms_move_out_from_slab_middle_A": {"Bi": -0.28}}, "ground_state": {"method": "r²SCAN+rVV10", "program": "dft", "energy_above_hull_meV_per_atom": 59, "magnetic_order": "none"}, "notes_on_the_results": {"notes": ["The values leave out spin–orbit coupling, which takes the crystal's gap from 0.57 to 0.00 eV, and can move both band edges. If it inverts the bands, the real face may have states that cross the gap.", "Another cut of this face gives 0.32 J/m²."]}, "run_times": {"this_property": ["The learned potential PET-OMat, first guess at the structure, which DFT may not use (14 atoms): 12 s on 4 vCPUs (AMD EPYC).", "The learned potential PET-OMat, screening and relaxations of candidate slabs, 3 runs (at most 128 atoms): from 49 s (1 face) to 6.0 min (15 faces) on 16 vCPUs, summing to 7.7 min.", "r²SCAN+rVV10 relaxation in a fixed cell, 2 runs (cell with vacuum): 27 s (14 atoms, 18 k-points, 6 steps) and 3.5 min (28 atoms, 12 k-points, 8 steps) on 4 vCPUs.", "r²SCAN+rVV10 single point, 4 runs: from 13 s (14 atoms, 84 k-points) to 45 s (14 atoms, 28 k-points, cell with vacuum) on 4 vCPUs, summing to 2.1 min.", "r²SCAN+rVV10 relaxation in a fixed cell, 8 runs (cell with vacuum): from 25 s (14 atoms, 18 k-points, 12 steps) to 2.1 min (42 atoms, 12 k-points, 7 steps) on 16 vCPUs (Intel Xeon), summing to 8.6 min.", "r²SCAN+rVV10 single point, 11 runs: from 9 s (14 atoms, 70 k-points) to 87 s (42 atoms, 14 k-points, cell with vacuum) on 16 vCPUs (Intel Xeon), summing to 5.2 min.", "r²SCAN+rVV10 single point, 3 runs (14 atoms, cell with vacuum): from 11 s (8 k-points) to 28 s (28 k-points) on 4 vCPUs (Intel Xeon), summing to 59 s.", "r²SCAN+rVV10 single point with band energies, 5 runs (cell with vacuum): from 37 s (28 atoms, 28 k-points, bands at 26 k-points) to 1.7 min (42 atoms, 14 k-points, bands at 21 k-points) on 16 vCPUs (Intel Xeon), summing to 5.8 min.", "r²SCAN+rVV10 single point with band energies, 2 runs (14 atoms, 48 k-points, bands at 1 k-point): 21 s each on 4 vCPUs (Intel Xeon).", "HSE06 single point with band energies (14 atoms, 48 k-points, bands at 8 k-points): 51 s on 32 vCPUs (AMD EPYC).", "HSE06 single point, 5 runs (8 k-points, cell with vacuum): from 29 s (14 atoms) to 4.3 min (28 atoms) on 16 vCPUs (Intel Xeon), summing to 12 min.", "Together these used 11 vCPU-hours.", "These runs were for 5 cuts of its faces together."]}}